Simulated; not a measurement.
{"formula": "RbCdB3O6", "space_group": "C2/c", "property": "refractive index and optical absorption", "method": {"name": "r²SCAN by independent particles, moved to HSE06's gap, without excitons, local fields, phonons or spin–orbit coupling", "program": "dft", "known_error": "In our tests on 54 crystals with direct gaps over 1.2 eV, it missed the refractive index measured below the gap by 3% on average, while Abbe numbers were about a quarter too high, and absorption near the edge was often only half the measured."}, "notes": ["The remaining notes are on the crystal's structure and ground state.", "The gap in r²SCAN is typically 20 to 30% too narrow, by our tests."], "structure": {"cell": {"a": 7.409, "b": 13.36, "c": 12.627, "beta": 106.34}, "sites": [["Rb", "8f", 0.1884, 0.0059, 0.3702], ["Cd", "8f", 0.1697, 0.3231, 0.8775], ["B", "8f", 0.0091, 0.3224, 0.4111], ["B", "8f", 0.2342, 0.442, 0.3726], ["B", "8f", 0.2354, 0.2374, 0.6592], ["O", "8f", 0.0774, 0.4198, 0.4099], ["O", "8f", 0.1068, 0.2451, 0.3781], ["O", "8f", 0.1425, 0.3136, 0.6877], ["O", "8f", 0.1469, 0.3067, 0.0584], ["O", "8f", 0.1801, 0.1382, 0.6659], ["O", "8f", 0.1964, 0.0331, 0.1249]], "relaxed_in": "r²SCAN", "starting_structure": "a calculated one from the Materials Project"}, "values": {"refractive_index_at_long_wavelengths": 1.59, "electronic_permittivity": 2.54, "refractive_index_at_589_nm": 1.61, "refractive_index_at_589_nm_by_polarisation": {"at 39° from c": 1.55, "along b": 1.63, "at 23° from a": 1.64}, "birefringence_at_long_wavelengths": 0.085, "birefringence_at_589_nm": 0.088, "abbe_number": 63, "onset_of_direct_absorption_at_1_per_μm_eV": 6.05, "onset_above_band_gap_eV": 0.54, "onset_of_direct_absorption_at_10_per_μm_eV": 7.1, "direct_absorption_at_589_nm_per_μm": 0, "efficiency_of_an_ideal_solar_cell_0.5_μm_thick_by_direct_absorption_percent": 0.0}, "ground_state": {"method": "r²SCAN", "program": "dft", "energy_above_hull_meV_per_atom": 11, "magnetic_order": "none"}, "notes_on_the_results": {"notes": ["Every transition is moved up by 1.20 eV, which makes the least direct gap 5.58 eV, as in HSE06. The band gap in HSE06 is 5.51 eV, and without phonons nothing is absorbed between the two.", "The transition across r²SCAN's least direct gap, at Γ, is forbidden or nearly so: its Kane energy 2|p|²/m is under 0.01 eV. The first transition at that point whose mean Kane energy is 1 eV or more lies 2.06 eV higher.", "Direct absorption that is under 1 per μm, but can still matter in a thick piece, begins at the least direct gap of 5.58 eV.", "The polarisations' onsets lie close together: their spread, from where one reaches 1 per μm to where all do, is 0.08 eV.", "Up to 13 eV, the mean ε₂, smoothed by 0.1 eV, has peaks of 3.0 at 9.5 eV and 2.0 at 11.7 eV.", "The onsets share the error of HSE06's gap. In our tests on crystals other than halides to which it gave 4 to 6 eV, HSE06 missed 14 measured band gaps by 0.4 eV on average, nearly always too narrow, and 28 edges of absorption by as much, either way."]}, "run_times": {"this_property": ["HSE06 single point with band energies (44 atoms, 12 k-points, bands at 4 k-points): 43 s on 16 vCPUs (AMD EPYC).", "r²SCAN single point with independent-particle optics (44 atoms, 30 k-points, 277 bands, k·p interpolation between the k-points): 47 s on 16 vCPUs (AMD EPYC).", "r²SCAN single point with independent-particle optics (44 atoms, 30 k-points, 1 k-point for the optics, 75 empty bands): 20 s on 16 vCPUs (AMD EPYC).", "Together these used 29 vCPU-minutes."]}}